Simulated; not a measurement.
{"formula": "YPtZn11", "space_group": "C2/m", "property": "electric field gradients and quadrupole couplings", "method": {"name": "r²SCAN", "program": "dft", "known_error": "These runs use's own PAW data, which differ from the ground state's."}, "notes": ["The gradients are for atoms at rest. Vzz is the tensor's principal value of largest size. A coupling is the size of eQVzz/h, for the isotope's tabulated quadrupole moment Q (Stone, IAEA, INDC(NDS)-0833, 2021). A site's number counts its element's sites in the structure's order.", "Spin–orbit coupling is left out, which can move the gradients at and beside Pt. In our tests it moved some heavy elements' by next to nothing, and Bi's in Bi₂Se₃ by over half.", "At Y, Zn1, Zn2, Zn3 and Zn4, a coarser mesh of k-points may change the gradient by up to a quarter, or by 0.04 × 10²¹ V/m² where it is small.", "We haven't compared a gradient at Pt with measurement, so the known error doesn't cover it."], "caution": "Some of these results are doubtful; see the notes after them.", "values": {"sites": {"Y": {"Vzz_1e21_V_per_m2": -2.42, "asymmetry": 0.01}, "Pt": {"Vzz_1e21_V_per_m2": -3.49, "asymmetry": 0.09, "Vzz_axis": "at 90° to its shortest bond (to Zn)"}, "Zn1": {"Vzz_1e21_V_per_m2": -6.19, "asymmetry": 0.64, "isotope": "67Zn", "quadrupole_coupling_size_MHz": 18.3, "highest_NQR_line_MHz": 5.13}, "Zn2": {"Vzz_1e21_V_per_m2": -1.68, "asymmetry": 0.56, "isotope": "67Zn", "quadrupole_coupling_size_MHz": 4.97, "highest_NQR_line_MHz": 1.41}, "Zn3": {"Vzz_1e21_V_per_m2": -3.64, "asymmetry": 0.87, "isotope": "67Zn", "quadrupole_coupling_size_MHz": 10.8, "highest_NQR_line_MHz": 2.9}, "Zn4": {"Vzz_1e21_V_per_m2": 3.87, "asymmetry": 0.65, "isotope": "67Zn", "quadrupole_coupling_size_MHz": 11.4, "highest_NQR_line_MHz": 3.2}}}, "structure": {"cell": {"a": 5.111, "b": 12.517, "c": 6.686, "beta": 111.79}, "sites": [["Y", "2a", 0, 0, 0], ["Pt", "2c", 0, 0, 0.5], ["Zn", "2d", 0, 0.5, 0.5], ["Zn", "4e", 0.25, 0.25, 0], ["Zn", "8j", 0.1044, 0.3903, 0.2153], ["Zn", "8j", 0.1664, 0.1766, 0.3545]], "relaxed_in": "r²SCAN", "starting_structure": "a calculated one from the Alexandria database"}, "ground_state": {"method": "r²SCAN", "program": "dft", "energy_above_hull_meV_per_atom": 25, "magnetic_order": "none"}, "notes_on_the_results": {"notes": ["At Pt, a coarser mesh of k-points changes the gradient by 7%.", "By Löwdin's projections in the DFT code, Pt's d orbitals hold 9.33 electrons, and dxy + dx²−y² − (dxz + dyz)/2 − dz² is 0.00, with z along the axis of Vzz. These counts move charge from anions to cations, so they compare only between sites with like neighbours, and to about 0.03 electron. A positive imbalance makes Vzz more positive, but uneven p orbitals, which aren't counted, often outweigh it.", "The gradient at Pt is what is left of large parts that cancel.", "Where the asymmetry is near 1, Vzz's sign and axis say little."]}, "run_times": {"this_property": ["r²SCAN single point with electric field gradients (13 atoms, 1,120 k-points): 45 s on 16 vCPUs (Intel Xeon).", "r²SCAN single point with electric field gradients on a coarser k-mesh as a check (13 atoms, 450 k-points): 88 s on 4 vCPUs (Intel Xeon).", "r²SCAN single point (13 atoms, 450 k-points): 25 s on 16 vCPUs (AMD EPYC).", "Together these used 25 vCPU-minutes."]}}